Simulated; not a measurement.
{"formula": "YMn3(BO3)4", "space_group": "R3", "property": "electric field gradients and quadrupole couplings", "method": {"name": "r²SCAN+U (U = 1.7 eV on Mn)", "program": "dft", "known_error": "In our tests on 74 crystals, none a known magnet or with a U, 83 quadrupole couplings lay typically 10% from the measured ones, but small ones can be far off, and in four salts with nearly degenerate d orbitals Fe's Mössbauer splittings were mostly 1.6 to 3 times too large."}, "notes": ["The gradients are for atoms at rest. Vzz is the tensor's principal value of largest size. A coupling is the size of eQVzz/h, for the isotope's tabulated quadrupole moment Q (Stone, IAEA, INDC(NDS)-0833, 2021). A site's number counts its element's sites in the structure's order.", "The gradients are those of the magnetic state, whose order, uneven filling of the orbitals or slight distortion can give a site a gradient or an asymmetry that the structure's symmetry forbids. Where it makes a site's atoms differ, the largest is given. An NQR line leaves out the hyperfine field of that order, which would split it.", "The remaining notes are on the crystal's structure and ground state.", "In our tests on oxides, the gap in r²SCAN with a U missed measured ones by 0.5 eV on average, and was about as often too wide as too narrow.", "r²SCAN+U can choose the wrong magnetic order, or give one to a crystal that really has none.", "With a U, an order of the d orbitals can distort a crystal far more than it really does."], "caution": "The crystal's structure or ground state is in some doubt; see the notes after the results.", "values": {"sites": {"Y": {"Vzz_1e21_V_per_m2": -4.45, "asymmetry": 0.0}, "Mn": {"Vzz_1e21_V_per_m2": -4.9, "asymmetry": 0.7, "isotope": "55Mn", "quadrupole_coupling_size_MHz": 39.1, "highest_NQR_line_MHz": 10.9}, "B1": {"Vzz_1e21_V_per_m2": 2.83, "asymmetry": 0.0, "Vzz_axis": "along c", "isotope": "11B", "quadrupole_coupling_size_MHz": 2.78, "highest_NQR_line_MHz": 1.39}, "B2": {"Vzz_1e21_V_per_m2": 2.69, "asymmetry": 0.2, "Vzz_axis": "at 89° to its shortest bond (to O)", "isotope": "11B", "quadrupole_coupling_size_MHz": 2.64, "highest_NQR_line_MHz": 1.33}, "O1": {"Vzz_1e21_V_per_m2": -7.52, "asymmetry": 0.39, "isotope": "17O", "quadrupole_coupling_size_MHz": 4.65, "highest_NQR_line_MHz": 1.36}, "O2": {"Vzz_1e21_V_per_m2": 5.95, "asymmetry": 0.59, "isotope": "17O", "quadrupole_coupling_size_MHz": 3.68, "highest_NQR_line_MHz": 1.04}, "O3": {"Vzz_1e21_V_per_m2": 7.05, "asymmetry": 0.62, "isotope": "17O", "quadrupole_coupling_size_MHz": 4.36, "highest_NQR_line_MHz": 1.23}, "O4": {"Vzz_1e21_V_per_m2": -8.88, "asymmetry": 0.23, "isotope": "17O", "quadrupole_coupling_size_MHz": 5.5, "highest_NQR_line_MHz": 1.63}}}, "structure": {"cell": {"a": 9.433, "c": 7.718}, "sites": [["Y", "3a", 0, 0, 0], ["Mn", "9b", 0.0015, 0.552, 0.0212], ["B", "3a", 0, 0, 0.521], ["B", "9b", 0.1184, 0.337, 0.8593], ["O", "9b", 0.0177, 0.1956, 0.1882], ["O", "9b", 0.0223, 0.602, 0.5684], ["O", "9b", 0.1402, 0.4508, 0.4869], ["O", "9b", 0.1465, 0.1452, 0.5224]], "relaxed_in": "r²SCAN+U (U = 1.7 eV on Mn)", "starting_structure": "a guess, made by putting other elements into a known structure and scaling its cell"}, "ground_state": {"method": "r²SCAN+U", "program": "dft", "energy_above_hull_meV_per_atom": 28, "magnetic_order": "ferromagnetic"}, "notes_on_the_results": {"notes": ["By Löwdin's projections, B1's p orbital along the axis of Vzz holds 0.50 electrons, and the two across it 0.63 each on average; B2's p orbital along the axis of Vzz holds 0.52 electrons, and the two across it 0.64 each on average. These counts move charge from anions to cations, so they compare only between sites with like neighbours, and to about 0.03 electron. In our tests an imbalance of under 0.2 electron followed the gradient poorly.", "The remaining notes are on the crystal's structure and ground state.", "The crystal's relaxation began in space group R32 with 20 atoms in the primitive cell, and didn't keep that symmetry.", "The electrons with a U may settle in several states, and this is the lowest that a search found in this cell."]}, "run_times": {"this_property": ["r²SCAN+U single point with electric field gradients (20 atoms, 256 k-points, spin-polarised): 40 s on 16 vCPUs (AMD EPYC).", "r²SCAN+U single point (20 atoms, 256 k-points, spin-polarised): 54 s on 16 vCPUs (AMD EPYC).", "Together these used 25 vCPU-minutes."]}}